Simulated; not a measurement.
{"formula": "Ru4Al3Si", "space_group": "R-3m", "property": "electric field gradients and quadrupole couplings", "method": {"name": "r²SCAN", "program": "dft", "known_error": "In our tests on 74 crystals, 83 quadrupole couplings of various elements lay typically 10% from the measured ones, and within 25% four times in five, though small ones can be far off."}, "notes": ["The gradients are for atoms at rest. Vzz is the tensor's principal value of largest size. A coupling is the size of eQVzz/h, for the isotope's tabulated quadrupole moment Q (Stone, IAEA, INDC(NDS)-0833, 2021). A site's number counts its element's sites in the structure's order."], "caution": "Some of these results are doubtful; see the notes after them.", "values": {"sites": {"Ru1": {"Vzz_1e21_V_per_m2": 0.08, "asymmetry": 0.0, "isotope": "101Ru", "quadrupole_coupling_size_MHz": 0.89, "highest_NQR_line_MHz": 0.267}, "Ru2": {"Vzz_1e21_V_per_m2": 0.35, "asymmetry": 0.0, "isotope": "101Ru", "quadrupole_coupling_size_MHz": 3.86, "highest_NQR_line_MHz": 1.16}, "Al1": {"Vzz_1e21_V_per_m2": 0.32, "asymmetry": 0.0, "Vzz_axis": "along c (towards a neighbouring Ru)", "isotope": "27Al", "quadrupole_coupling_size_MHz": 1.14, "highest_NQR_line_MHz": 0.342}, "Al2": {"Vzz_1e21_V_per_m2": 0.05, "asymmetry": 0.0, "Vzz_axis": "along c (towards a neighbouring Ru)", "isotope": "27Al", "quadrupole_coupling_size_MHz": 0.165, "highest_NQR_line_MHz": 0.05}, "Si": {"Vzz_1e21_V_per_m2": -0.61, "asymmetry": 0.0}}}, "structure": {"cell": {"a": 4.186, "c": 20.493}, "sites": [["Ru", "6c", 0, 0, 0.1279], ["Ru", "6c", 0, 0, 0.3778], ["Al", "3a", 0, 0, 0], ["Al", "6c", 0, 0, 0.2524], ["Si", "3b", 0, 0, 0.5]], "relaxed_in": "r²SCAN", "starting_structure": "a guess, made by putting other elements into another crystal's structure, and relaxing or resizing it with learned potentials"}, "ground_state": {"method": "r²SCAN", "program": "dft", "energy_above_hull_meV_per_atom": 0, "magnetic_order": "none"}, "notes_on_the_results": {"notes": ["By Löwdin's projections, Al1's p orbital along the axis of Vzz holds 0.71 electrons, and the two across it 0.71 each on average; Al2's p orbital along the axis of Vzz holds 0.71 electrons, and the two across it 0.71 each on average. These counts move charge from anions to cations, so they compare only between sites with like neighbours, and to about 0.03 electron. In our tests an imbalance of under 0.2 electron followed the gradient poorly.", "At Ru1, Ru2 and Si, a coarser mesh of k-points may change the gradient by up to a quarter, or by 0.04 × 10²¹ V/m² where it is small.", "The remaining notes are on the crystal's structure and ground state.", "Learned potentials relaxed some other structures of this formula and put them higher, and DFT didn't calculate them, so one may still be lower."]}, "run_times": {"this_property": ["r²SCAN single point with electric field gradients, 2 runs (8 atoms): 8 s (2,048 k-points) and 12 s (4,000 k-points) on 16 vCPUs (AMD EPYC).", "r²SCAN single point (8 atoms, 864 k-points): 14 s on 4 vCPUs (AMD EPYC).", "Together these used 6.3 vCPU-minutes."]}}